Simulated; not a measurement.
{"formula": "TeO3", "space_group": "Pnma", "property": "elastic stiffness", "method": {"name": "r²SCAN, from the stresses under strains of about 1% with the atoms relaxed, at 0 K", "program": "dft", "known_error": "In our tests of r²SCAN on semiconductors and insulators without moments, the bulk modulus was typically 6% from the measured one (167 crystals), and the shear modulus 4%, mostly too high (57)."}, "notes": ["The constants are the independent ones, in Voigt's notation, with x along a and y in the plane of a and b.", "The first three moduli are a polycrystal's, as Hill's means of Reuss's and Voigt's bounds, and they give the sound speeds and the Debye temperature. The hydrostatic bulk modulus is a single crystal's, in the limit of zero pressure. The minimum conductivity is Cahill's estimate of what vibrations alone would carry in the same solid fully disordered, at high temperature, and isn't the crystal's.", "An elastically stable crystal can still have unstable vibrations.", "The values leave out spin–orbit coupling.", "The remaining notes are on the crystal's structure and ground state.", "The gap in r²SCAN is typically 20 to 30% too narrow, by our tests."], "caution": "Some of these results are doubtful; see the notes after them.", "values": {"bulk_modulus_GPa": 118, "shear_modulus_GPa": 113, "young_modulus_GPa": 257, "poisson_ratio": 0.14, "elastically_stable": true, "elastic_constants_GPa": {"C11": 283, "C12": -16.1, "C13": 119, "C22": 464, "C23": -48.6, "C33": 223, "C44": 69.7, "C55": 246, "C66": 57.6}, "density_g_per_cm3": 6.18, "hydrostatic_bulk_modulus_GPa": 116, "bulk_modulus_bounds_GPa": [116, 120], "shear_modulus_bounds_GPa": [90.4, 136], "universal_anisotropy_index": 2.5, "bulk_over_shear_modulus": 1.04, "young_moduli_along_x_y_z_GPa": [220, 453, 170], "linear_compressibilities_along_x_y_z_per_TPa": [2.01, 2.64, 3.98], "longitudinal_sound_speed_km_per_s": 6.59, "transverse_sound_speed_km_per_s": 4.28, "mean_sound_speed_km_per_s": 4.69, "debye_temperature_K": 614, "minimum_lattice_thermal_conductivity_W_per_m_K": 1.6}, "measured": ["Measured on TeO3 (α): density 5.07 g/cm³.", "Measured on TeO3 (R-3c): density 5.1 g/cm³.", "Measured on TeO3 (R-3c): density 5.08 g/cm³ (288 to 298 K)."], "structure": {"cell": {"a": 5.201, "b": 7.252, "c": 5.006}, "sites": [["Te", "4a", 0, 0, 0], ["O", "4c", 0.0255, 0.25, 0.1231], ["O", "8d", 0.1907, 0.0608, 0.6848]], "relaxed_in": "r²SCAN", "starting_structure": "a calculated one from the Materials Project"}, "ground_state": {"method": "r²SCAN", "program": "dft", "energy_above_hull_meV_per_atom": 17, "magnetic_order": "none"}, "notes_on_the_results": {"notes": ["The crystal is so anisotropic that its polycrystal's shear modulus, and what follows from that, is only a rough guide.", "The remaining notes are on the crystal's structure and ground state.", "The crystal lies 17 meV per atom above another structure of this formula, a measured one (COD 7035629) in space group R-3c."]}, "run_times": {"this_property": ["r²SCAN relaxation in a fixed cell for the elastic constants, 7 runs (16 atoms, 96 k-points): from 8 s (1 step) to 18 s (5 steps) on 16 vCPUs, summing to 85 s."]}}